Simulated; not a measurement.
{"formula": "YbMn2Sb2", "space_group": "P-3m1", "property": "Bader charges", "method": {"name": "r²SCAN+rVV10, with Bader's analysis of the density", "program": "our DFT code", "known_error": "In our tests on over 100 crystals, our DFT code's and VASP's mean charges of an element differed by 0.01 e in the median, and by about 0.3 e at most, in perchlorates, where our DFT code's match a calculation with all the electrons."}, "notes": ["A Bader charge is not an oxidation state: in a salt it's usually smaller, and in an alloy it also counts how the atoms share the space.", "Our own script averages the atoms' charges, and gives any maximum of the density on a bond between two like atoms of a non-metal or metalloid to those atoms.", "Electrons between the atoms, as in an electride, count as an atom's unless the density has a maximum there.", "The values leave out spin–orbit coupling.", "The remaining notes are on the crystal's structure and ground state.", "r²SCAN binds trivalent Yb too weakly, by about 0.6 eV for each Yb atom beyond its usual error, and divalent YbCl₂ by 0.4, in our tests against measurement.", "r²SCAN+rVV10 can give a metal moments that are too large, or that the real one lacks, and can choose the wrong order.", "r²SCAN's large moments on Mn made several metals' volumes over 5% too large in our tests."], "caution": "The crystal's structure or ground state is in some doubt; see the notes after the results.", "structure": {"cell": {"a": 4.474, "c": 7.237}, "sites": [["Yb", "1a", 0, 0, 0], ["Mn", "2d", "1/3", "2/3", 0.3778], ["Sb", "2d", "1/3", "2/3", 0.7521]], "relaxed_in": "r²SCAN+rVV10", "starting_structure": "a measured one from the Crystallography Open Database"}, "values": {"mean_charges_e": {"Yb": 1.42, "Mn": 0.71, "Sb": -1.42}, "mean_basin_volumes_Å3": {"Yb": 17.8, "Mn": 16.5, "Sb": 37.4}}, "ground_state": {"method": "r²SCAN+rVV10", "program": "our DFT code", "energy_above_hull_meV_per_atom": 0, "magnetic_order": "antiferromagnetic"}, "notes_on_the_results": {"notes": ["The remaining notes are on the crystal's structure and ground state.", "r²SCAN puts ytterbium's filled 4f states too high, which often closes a gap. In that functional the crystal's electrons nearly fill whole bands, so the real one may well be a semiconductor.", "Spin–orbit coupling takes the ground state's density of states at the Fermi level from 0.15 to 1.45 per eV per atom. So large a change may come from a sharp peak, and is then unreliable."]}, "run_times": {"this_property": ["Our DFT code, r²SCAN+rVV10 single point with Bader charges (5 atoms, 847 k-points, spin-polarised): 39 s on 16 vCPUs (AMD EPYC)."]}}